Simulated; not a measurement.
{"formula": "Ba5Pt2O9", "space_group": "P321", "property": "point defect", "of": {"defect": "La on Ba's site", "site": ["Ba", "2d", "1/3", "2/3", 0.2466]}, "method": {"name": "r²SCAN supercell at one k-point, searched from several starting structures in PBEsol, relaxed in VASP, given its energies by single points in our DFT code, corrected for its size, and set against HSE06's band edges", "program": "VASP 6.6.1 for the supercells' structures, with our DFT code for their energies, our DFT code for the band edges and the permittivity, and pydefect 0.10.1 for the correction", "known_error": "Twenty donors' levels were 0.15 eV from measured ones on average, but the seven deeper than 0.1 eV were 0.4 off and the worst 1.4; formation energies were 0.5 eV off for Schottky and Frenkel pairs, nearly all in halides, and a like calculation of neutral oxygen vacancies was 0.8 eV off. All those tests but the oxygen vacancies' had VASP's energies for the supercells, and not our DFT code's. The cells weren't relaxed again in our DFT code, which would usually change the energies only slightly."}, "notes": ["Where La has a partly filled d or f shell, its levels are less sure, since r²SCAN misplaces such a shell.", "This La has its usual valence at a charge of +1, so at −1 the last electrons may be trapped on the host's atoms beside it. Only the nearest neighbours are listed, so longer bonds may be left out. In such a compound of Pt, HSE06's gap may be too wide as well as too narrow, and the levels' depths err with it. The edges' error also passes into the formation energies of charged states, and of those with a shallow or localised carrier.", "The remaining notes are on the crystal's structure and ground state.", "In our tests on compounds of Rh, Ir, Pd, Pt or Au with oxygen or a halogen, the gap in r²SCAN was typically 30 to 50% narrower than HSE06's, which may itself be too wide.", "With spin–orbit coupling a gap in r²SCAN is usually too narrow, so it needn't be nearer the real one than the gap without."], "caution": "Some of these results are doubtful; see the notes after them.", "values": {"host_band_gap_eV": 3.67, "stable_charges": [1], "further_charges_may_be_stable": true, "transition_levels": [], "formation_energy_with_fermi_level_at_valence_band_top_eV": {"+1": -1.33}, "formation_energy_with_fermi_level_in_mid_gap_eV": 0.51, "growth_for_these_energies": {"favours_the_defect": "most", "chemical_potentials_from_elements_at_0_K_eV": {"La": -7.6, "Ba": -4.73}, "in_equilibrium_with": ["O₂ gas at 1000 K and 1 bar", "solid Ba₄Pt₃O₉ from the Materials Project", "solid BaLa₂PtO₅ from the Materials Project"]}}, "structure": {"cell": {"a": 10.188, "c": 8.926}, "sites": [["Ba", "1a", 0, 0, 0], ["Ba", "2d", "1/3", "2/3", 0.2466], ["Ba", "3e", 0.6339, 0, 0], ["Ba", "3f", 0.6697, 0, 0.5], ["Ba", "6g", 0.0313, 0.3347, 0.7361], ["Pt", "2c", 0, 0, 0.3458], ["Pt", "2d", "1/3", "2/3", 0.5912], ["Pt", "2d", "1/3", "2/3", 0.9001], ["O", "3f", 0.1484, 0, 0.5], ["O", "6g", 0.0069, 0.8329, 0.2215], ["O", "6g", 0.1718, 0.6497, 0.7458], ["O", "6g", 0.1754, 0.4897, 0.0251], ["O", "6g", 0.1764, 0.4938, 0.4664]], "relaxed_in": "r²SCAN", "starting_structure": "a calculated one from the Materials Project"}, "ground_state": {"method": "r²SCAN", "program": "our DFT code", "energy_above_hull_meV_per_atom": 0, "magnetic_order": "none"}, "notes_on_the_results": {"notes": ["Charges from +1 to −1 were calculated, in a supercell of 96 atoms whose images lie 10.2 Å apart. There, at one mean-value k-point, away from Γ, VASP relaxed 14 defect structures with PBEsol, and then, with r²SCAN, the best at each charge that the defect held. A relaxation stops, often at its first step in the second functional, once it is predicted to gain under 4 meV more in the first or 8 meV in the second, and that gain is counted. One that runs out of steps may have up to 50 meV left. The size correction (after Kumagai and Oba) uses a static permittivity of 16.1 to 19.2 by axis. Of three sites it is on the one that is lowest at a charge of +1, by 0.27 and 1.37 eV in PBEsol. Its other charges were started only there, and on another site its levels may differ. Of the five sites that Ba has, only three were calculated.", "Aligned by the mean electrostatic potential, HSE06's valence-band top lies 0.85 eV below r²SCAN's, and its conduction-band bottom 0.47 eV above r²SCAN's, whose gap is 2.35 eV with the supercell's settings. These values leave out spin–orbit coupling, which narrows the ground state's gap by 0.12 eV. Unless it is said below, a deep level stays put while those edges move, so its depth changes by that edge's shift.", "The formation energies and levels are from single points in our DFT code with r²SCAN, at the same k-point, on the structures that VASP relaxed: the perfect cell's and the defect's at charges of +1, 0 and −1. The elements' energies are our DFT code's too, as the chemical potentials are. The structures, the spins, the orbitals that decide which states count and the relaxation that follows a capture are VASP's. So are r²SCAN's own gap and band edges above.", "At a charge of +1, it has 6 O at 2.40 to 2.42 Å and 2 Pt at 2.98 Å, where Ba had 6 O at 2.59 to 2.62 Å and 2 Pt at 3.08 Å. At a charge of −1, it has 6 O at 2.13 to 2.60 Å and 2 Pt at 2.98 to 3.07 Å, where Ba had 6 O at 2.59 to 2.62 Å and 2 Pt at 3.08 Å, and one O atom has moved 2.2 Å off its site.", "The following capture's numbers are only for information, and aren't settled, since the energy of one of its two charges isn't. At a charge of −1 the defect can capture a hole from the valence-band top, which frees 2.12 eV. The atoms then rearrange, by 12.7 amu^½ Å in mass-weighted distance, and give 1.39 eV to phonons, so the emission peaks at 0.73 eV. Of that relaxation, 0.16 eV is the correction for the cell's size, mostly for the ions' polarisation beyond it. The motion and its forces are only those within the cell. An atom moves by 1.5 Å or more, so that distance is too long if a like site lies nearer. By the forces that set off that motion, the phonons' mean energy is 16 meV, and so the Huang–Rhys factor is 86. That makes the band 0.35 eV wide at half its height in the cold, and 0.64 eV at 300 K. The two states' parabolas cross 0.09 eV up, which is the classical barrier to capture without light. Any error in HSE06's gap passes into these energies. This capture is at the level (0/−1), 2.12 eV above the valence-band top and 1.56 eV below the conduction-band bottom. That isn't among the levels above, since the state at a charge of 0 misses being stable by 0.10 eV where it comes nearest. In that state, with one unpaired electron and 54% of the atoms' spin on one Pt, it has 6 O at 2.34 to 2.45 Å and 2 Pt at 2.97 to 3.01 Å, where Ba had 6 O at 2.59 to 2.62 Å and 2 Pt at 3.08 Å.", "At a charge of −1, but for the move of the conduction-band bottom to HSE06's, electrons are bound hardly more deeply than in the perfect crystal, if at all, and may lie on the host. So that charge isn't counted. Whether a charge more negative than +1 is stable isn't known, since that turns on an energy that this method can't give.", "These numbers aren't settled, and are only for information. With the Fermi level at the valence-band top, the formation energy came out at 0.99 eV at a charge of 0 and 3.11 eV at −1. Counted from the valence-band top, the runs put the level (+1/−1) at 2.22 eV.", "O₂ is taken as no richer than at 1000 K and 1 bar, and all else is at 0 K. With the Fermi level less than 1.33 eV above the valence-band top its energy is below zero, so it would form until it had pushed the Fermi level back.", "The remaining notes are on the crystal's structure and ground state.", "The ground state's band edges weren't searched for again with spin–orbit coupling, so its gap with that may be too wide."]}, "run_times": {"this_property": ["Our DFT code, r²SCAN single point, 5 runs: from 55 s (48 atoms, 18 k-points) to 3.8 min (96 atoms, 1 k-point) on 4 vCPUs, summing to 13 min.", "Our DFT code, HSE06 single point with band energies (48 atoms, 18 k-points, bands at 1 k-point): 6.2 min on 32 vCPUs (AMD EPYC).", "Our DFT code, r²SCAN single point with band energies (48 atoms, 36 k-points, bands at 4 k-points): 20 s on 16 vCPUs (AMD EPYC).", "Our DFT code, r²SCAN DFPT Γ-point phonons, permittivity and Born charges with their ground state (48 atoms, 3×3×3 k-mesh, further k-points of its own for the field's response): 7.3 min on 16 vCPUs (AMD EPYC).", "pydefect, finite-size charge corrections, 14 runs: 2 to 4 s each on 4 vCPUs (AMD EPYC), summing to 38 s.", "Its runs, timed or not, include those on the perfect crystal, and any on an element, but not those behind its hull of competing phases."]}}